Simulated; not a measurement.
{"formula": "Ga2V2O7", "space_group": "C2/c", "property": "orbital make-up of the electronic states", "method": {"name": "r²SCAN+U (U = 1 eV on V), with Löwdin's projections of the states", "program": "our DFT code", "known_error": "In our tests on eleven compounds of Cr to Ni, VASP's U, which acts on other orbitals than our DFT code's, gave the d states 1 to 9 points more of the valence edge, in one made the lowest empty state another band's, and moved the d states' centre up by up to 0.4 eV and the anion's p down by up to 0.6 in the five where those were compared, while another choice of orbitals often changes a share by 10 to 60% of itself."}, "notes": ["Our DFT code projects the states on free atoms' orbitals, made orthogonal by Löwdin's method, and our own script averages over energy, so counts and shares are approximate.", "A shell's centre is the mean energy of the middle 80% of its filled states, over all its element's atoms, and its marks are the means around their 10% and 90% points. Its count includes its share of the bonds, so a formally empty shell has one too.", "What a shell has below the lowest energy that is counted, as in the 2s bands of N, O and F, is left out, so its count can be short.", "Energies are from the valence-band top, and states are counted down to −12 eV, or −17 for Ga 4s. A shell may have gaps between its marks, so its centre is a mean and needn't be a level. Weight in a distant band can pull a mark far out, and the centre too.", "The U lowers the filled states of the shell that it acts on and raises the empty ones, so these figures depend on its size.", "The shares of the highest filled and the lowest empty state are means over any states that are degenerate with them. Those within 0.3 eV can differ, since a flatter band nearby can outweigh that state.", "The rest of the states lies in shells that aren't named, such as most elements' outer s, or in no orbital, as between the atoms. Most metals' empty p shells aren't projected on, so their neighbours' counts and shares take in part of that weight.", "The remaining notes are on the crystal's structure and ground state.", "r²SCAN+U can choose the wrong magnetic order, or give one to a crystal that really has none.", "A U can give moments to a compound with one d electron that really has none, as it does the metal SrVO₃, and VO₂, whose ions really pair."], "caution": "The crystal's structure or ground state is in some doubt; see the notes after the results.", "values": {"filled_shells": {"Ga 4s": {"electrons_per_atom": 0.5, "centre_eV": -7.84, "lower_mark_eV": -8.4, "upper_mark_eV": -5.2}, "Ga 4p": {"electrons_per_atom": 0.7, "centre_eV": -5.81, "lower_mark_eV": -6.8, "upper_mark_eV": -3.8}, "V 3d": {"electrons_per_atom": 3.0, "centre_eV": -4.03, "lower_mark_eV": -6.7, "upper_mark_eV": -0.3}, "O 2p": {"electrons_per_atom": 4.9, "centre_eV": -4.58, "lower_mark_eV": -7.1, "upper_mark_eV": -2.9}}, "shares_within_0.3_eV_of_the_valence_band_top_percent": {"V 3d": 71, "O 2p": 25, "Ga 4p": 1, "Ga 4s": 1, "the rest": 2}, "shares_within_0.3_eV_of_the_conduction_band_bottom_percent": {"V 3d": 69, "O 2p": 25, "Ga 4p": 2, "Ga 4s": 1, "the rest": 3}, "shares_of_the_highest_filled_state_percent": {"V 3d": 69, "O 2p": 28, "Ga 4p": 2, "the rest": 2}, "shares_of_the_lowest_empty_state_percent": {"V 3d": 69, "O 2p": 23, "Ga 4s": 4, "Ga 4p": 2, "the rest": 3}, "other_spins_edge_below_the_valence_band_top_eV": 2.38, "other_spins_edge_above_the_conduction_band_bottom_eV": 0.9, "top_and_bottom_have_opposite_spins": false}, "structure": {"cell": {"a": 6.426, "b": 8.319, "c": 10.155, "beta": 105.02}, "sites": [["Ga", "8f", 0.0394, 0.1777, 0.4899], ["V", "8f", 0.2394, 0.4756, 0.1973], ["O", "4e", 0, 0.4998, 0.25], ["O", "8f", 0.053, 0.0263, 0.6313], ["O", "8f", 0.1882, 0.2969, 0.1085], ["O", "8f", 0.2231, 0.3423, 0.5915]], "relaxed_in": "r²SCAN+U (U = 1 eV on V)", "starting_structure": "a calculated one from the Alexandria database"}, "ground_state": {"method": "r²SCAN+U", "program": "our DFT code", "energy_above_hull_meV_per_atom": 77, "magnetic_order": "ferromagnetic", "kind_of_order_is_decided_in_this_method": false}, "notes_on_the_results": {"notes": ["The remaining notes are on the crystal's structure and ground state.", "The magnetic order is undecided, since the lowest states are too close to rank with confidence.", "The gap depends on the order: in r²SCAN+U and on the same k-points, another state, with opposed spins and no net moment, has a gap that is 0.25 eV wider.", "The electrons with a U may settle in several states, and this is the lowest that a search found in this cell."]}, "run_times": {"this_property": ["Our DFT code, r²SCAN+U single point with density of states (22 atoms, 108 k-points, 726-point k-mesh for the density of states, spin-polarised): 78 s on 16 vCPUs (AMD EPYC)."]}}